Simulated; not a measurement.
{"formula": "Y3Mg3CuGa2", "space_group": "P-62m", "property": "orbital make-up of the electronic states", "method": {"name": "r²SCAN, with Löwdin's projections of the states", "program": "our DFT code", "known_error": "In our tests on 61 crystals, our DFT code and VASP agreed within 0.05 eV on a centre and 1 point on a share nine times in ten, but another choice of orbitals often changes a share by 10 to 60% of itself, and typically moves a centre by 0.1 eV, or by 0.3 for an early metal's d and 0.7 for a metal's p."}, "notes": ["Our DFT code projects the states on free atoms' orbitals, made orthogonal by Löwdin's method, and our own script averages over energy, so counts and shares are approximate.", "A shell's centre is the mean energy of the middle 80% of its filled states, over all its element's atoms, and its marks are the means around their 10% and 90% points. Its count includes its share of the bonds, so a formally empty shell has one too.", "Energies are from the Fermi level, and states are counted down to −12 eV, or −17 for Y 4d, Ga 4s and Ga 4p. A shell may have gaps between its marks, so its centre is a mean and needn't be a level. Weight in a distant band can pull a mark far out, and the centre too.", "Densities of states are of both spins, and are converged to about 5%, except beside narrow peaks and in dips. Those at the Fermi level are averaged over about 0.1 eV, so beside a steep edge they take in its tail.", "The rest of the states lies in shells that aren't named, such as most elements' outer s, or in no orbital, as between the atoms. Most metals' empty p shells aren't projected on, so their neighbours' counts and shares take in part of that weight.", "The d shell of Y is wide enough to take in part of the neighbours' states, so its weight in the filled states and at the Fermi level can be too high."], "structure": {"cell": {"a": 7.3, "c": 4.304}, "sites": [["Y", "3f", 0.4147, 0, 0], ["Mg", "3g", 0.7593, 0, 0.5], ["Cu", "1a", 0, 0, 0], ["Ga", "2d", "1/3", "2/3", 0.5]], "relaxed_in": "r²SCAN", "starting_structure": "a calculated one from the Open Quantum Materials Database"}, "values": {"filled_shells": {"Y 4d": {"electrons_per_atom": 2.2, "centre_eV": -1.46, "lower_mark_eV": -4.8, "upper_mark_eV": -0.2}, "Cu 3d": {"electrons_per_atom": 9.8, "centre_eV": -3.01, "lower_mark_eV": -3.3, "upper_mark_eV": -2.6}, "Ga 4s": {"electrons_per_atom": 1.3, "centre_eV": -6.12, "lower_mark_eV": -7.1, "upper_mark_eV": -3.4}, "Ga 4p": {"electrons_per_atom": 3.0, "centre_eV": -1.5, "lower_mark_eV": -3.5, "upper_mark_eV": -0.4}}, "states_at_the_fermi_level_per_eV_per_atom": 0.4, "mean_states_per_eV_per_atom_in_ranges_from_the_fermi_level": {"−1.5 to 0 eV": 0.7, "−0.3 to 0 eV": 0.6, "0 to 0.3 eV": 0.38, "0 to 1.5 eV": 0.47}, "shares_at_the_fermi_level_percent": {"Y 4d": 55, "Ga 4p": 21, "Cu 3d": 1, "the rest": 22}, "states_at_the_fermi_level_per_eV_per_atom_of_its_element": {"Y 4d": 0.65, "Cu 3d": 0.039, "Ga 4s": 0.008, "Ga 4p": 0.38}}, "ground_state": {"method": "r²SCAN", "program": "our DFT code", "energy_above_hull_meV_per_atom": 0, "magnetic_order": "none"}, "notes_on_the_results": {"notes": ["Within 1.5 eV of the Fermi level the density of states, per eV and atom and averaged over about 0.1 eV, is highest (1.22) at −0.50 eV. It stays above half of that from −0.83 to −0.18 eV. Within 1.5 eV of the Fermi level it is lowest (0.25) at +0.55 eV."]}, "run_times": {"this_property": ["Our DFT code, r²SCAN single point with density of states (9 atoms, 288 k-points, 1,815-point k-mesh for the density of states): 19 s on 16 vCPUs (AMD EPYC)."]}}